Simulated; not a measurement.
{"title": "NF₃ breaking its N–F bond, on bare rutile GeO₂(110)", "sort": "an etchant's dissociation", "process": "chemical etching, by neutral molecules or atoms in a vacuum, with no ions, light or solvent", "equation": "the surface + NF₃(g) → F (on 1 Ge) + NF₂ (on 1 O)", "notation": "A star marks an atom that is bound to the rest of the solid, a dot a dangling bond, and (g) one molecule or atom in the gas.", "surface": "bare rutile GeO₂(110).", "molecules": ["NF₃, nitrogen trifluoride"], "series": [{"series": "A molecule breaks one of its bonds on a bare surface (the surface: bare rutile GeO₂(110))", "what_changes": "the etchant", "here": "NF₃"}, {"series": "A molecule breaks one of its bonds on a bare surface (the etchant: NF₃)", "what_changes": "the surface and its site", "here": "bare rutile GeO₂(110)"}], "method": {"slab": "The slab was cut from the bulk crystal, with 4 trilayers, of which the lowest 2 are held. Its back is bare and relaxed. For this record DFT relaxed all but the 72 held atoms of the slab's 144 (Ge₄₈O₉₆), in a periodic cell of 10.62 by 10.62 Å at 72° (1.07 nm²) that is 27.5 Å high. The cell's sides and the held atoms' places were set beforehand, with our DFT code, another plane-wave PAW code.", "dft": "Plane-wave PAW DFT in VASP 6.6.1, with a cutoff of 500 eV, the Γ point alone, Gaussian smearing of 0.01 eV and a dipole correction. Each gas is one molecule in a box, at the same cutoff. The PAW datasets are VASP's F_GW_new, Ge_d, N_GW_new and O_GW_new, whose projectors are applied in real space on slabs. Structures were converged on r²SCAN+rVV10's own forces, to 0.03 eV/Å unless a doubt says otherwise, by our optimiser, in which a learned potential only chooses the next point. Each energy is then a single point from a fresh start, with its total moment held at a whole number. Where a closed shell on a slab had orbitals that polarise easily, or a narrow gap, a start with opposed moments was tried too, and a triplet if that won, if the gap was narrow or, in r²SCAN+rVV10, if one atom had filled and empty levels close together. A molecule with a small gap was tried at other total moments. Other methods began from r²SCAN+rVV10's moments, and on a slab kept an open shell's total. The lowest state is given, and that search can miss a lower one. The values in HSE06-D3(BJ), rev-vdW-DF2 and RPBE are such single points on r²SCAN+rVV10's structures, and not those methods' own minima or saddles. RPBE has no dispersion term, so can put a state that dispersion binds, as it does a large adsorbed molecule, far too high. Short launches in RPBE start each run, seed its spins, and print the charges of r²SCAN+rVV10's orbitals, which they then hold still. Their energies and forces, of which VASP can warn, aren't used. HSE06's exact exchange is on VASP's coarser grid (PRECFOCK = Fast), which by an estimate puts about 1% of such cases off by 0.02 to 0.05 eV, or over 10% of a small value.", "search": "Paths were searched with the potential PET-MAD (PET-MAD-S 1.6, learned from r²SCAN without spin), with D3(BJ) added. From 1 choice of reacting atoms it relaxed 129 poses with the bonds half made, tried to climb from 20 of them to saddles, and drove the bonds from 10 other starts, and found 14 paths, repeats included. 3 of the lowest paths were then tried in DFT. The record gives one that runs downhill from the gas if there is one, and otherwise the lowest, preferring those without side reactions. Each saddle has a negative curvature in DFT, and was followed down on both sides. A lower path, or another reaction altogether, may exist. Any barrier between the gas and the path's start wasn't searched for in DFT. Beside those counts, a second search from 35 new starts, with another learned potential, offered DFT two further paths. The path that is given came from it. The lowest product was sought from poses of the whole gas, and then by 206 relaxations in another learned potential, with the fragments set down at random sites or as in like cases' products. DFT relaxed 3 of the forms that those searches gave. The times that are listed leave out those searches' runs on the potentials.", "zero_point_terms": "They are harmonic, from the vibrations of 13 atoms at and around the reacting bonds, with all the others held. DFT's are from central differences of 0.03 Å, which soften the turning of an X–H, so that a free H₂'s or HF's reads up to about 200i cm⁻¹. "}, "known_errors": ["This sort of step hasn't been checked against measurements. Where 17 saddles from the same search were set against experiments, mostly for small molecules on silicon and metals, r²SCAN+rVV10's energy from the gas was off by 0.38 eV on average (70% of their mean size), and too low in 16. These checks, and any counts of repeated searches, are from calculations in our DFT code, another code. The quickest 26 of 28 steps that were searched afresh in both codes had the same sort of outcome, though in one a search found only a part of the path. Their r²SCAN+rVV10 barriers and other energies differed by a mean 0.018 eV (under 2%), and by at most 0.05 eV but for two reaction energies (0.13 and 0.28 eV), whose searches probably found different products. The other 2 weren't compared.", "In a random 44 steps with a whole barrier, a harder search from another seed moved that by a mean 0.04 eV (3%), and lowered no highest saddle by over 0.05 eV, but in two it found only a barrier 0.3 or 0.5 eV (5 or 48%) higher. Of eight with a partial or stray path, it lowered one by 1.05 eV (75% of those barriers' mean). Of 11 with no barrier, it gave a saddle in one. ", "Energies are electronic ones, extrapolated to no smearing, with no zero-point, thermal or entropy terms and no spin–orbit coupling. They hold for this slab and coverage, and the slab's size wasn't varied for this case.", "The usual search tries only some starts, at nearby pairs of sites, so for a dissociation it can miss a much easier route, such as an attack from another side or by a farther atom."], "doubts": ["Binding on this face changes with the number of layers. On the bare slab, split water is bound about 0.1 eV (7%) more weakly than with five or six."], "reacting_bonds": {"mechanism_searched": "One N–F bond parts. The halves were drawn towards open atoms of the surface, but are free to end anywhere, or to part further.", "site_and_mechanism": "with F drawn to Ge and N to O", "bonds_to_break": ["F146–N145"], "pairs_that_the_search_drew_together": ["Ge115–F146", "O139–N145"]}, "outcome": "One saddle was found on the path. The lowest product found with no other bond of the gas parted is another form of F (on 1 Ge) + NF₂ (on 1 O).", "values": [{"quantity": "barrier", "definition": "The energy of the saddle less that of the path's start.", "eV": {"r²SCAN+rVV10": 0.29, "HSE06-D3(BJ)": 0.72, "rev-vdW-DF2": 0.25, "RPBE": 0.52}, "agreement": "The slab's 3 methods with dispersion span 0.47 eV, or 162% of r²SCAN+rVV10's value.", "zero_point_term_to_add_eV": {"r²SCAN+rVV10": -0.01}}, {"quantity": "saddle's energy from the gas", "definition": "The energy of the saddle less that of the reactants apart. It's negative where the saddle lies below the gas's level.", "eV": {"r²SCAN+rVV10": -0.15, "HSE06-D3(BJ)": 0.52, "rev-vdW-DF2": -0.04, "RPBE": 0.79}, "agreement": "The slab's 3 methods with dispersion disagree on the sign, and span 0.67 eV, or 447% of r²SCAN+rVV10's value. RPBE, without dispersion, has the opposite sign to r²SCAN+rVV10.", "zero_point_term_to_add_eV": {"r²SCAN+rVV10": 0.01}}, {"quantity": "reverse barrier", "definition": "The energy of the saddle less that of the path's end.", "eV": {"r²SCAN+rVV10": 1.69, "HSE06-D3(BJ)": 2.18, "rev-vdW-DF2": 1.5, "RPBE": 1.53}, "agreement": "The slab's 3 methods with dispersion span 0.68 eV, or 40% of r²SCAN+rVV10's value.", "zero_point_term_to_add_eV": {"r²SCAN+rVV10": -0.03}}, {"quantity": "largest rise", "definition": "Each method's own largest rise from one state to a later one, between the reactants and the products, among the states that it calculated. In r²SCAN+rVV10 it's from the path's start to the saddle.", "eV": {"r²SCAN+rVV10": 0.29, "HSE06-D3(BJ)": 0.72, "rev-vdW-DF2": 0.25, "RPBE": 0.79}, "agreement": "The slab's 3 methods with dispersion span 0.47 eV, or 162% of r²SCAN+rVV10's value.", "zero_point_term_to_add_eV": {"r²SCAN+rVV10": -0.01}}, {"quantity": "adsorption energy", "definition": "The energy of the path's start less that of the reactants apart. It's negative where the gas binds, before it reacts. Only places near the reacting sites were searched.", "eV": {"r²SCAN+rVV10": -0.44, "HSE06-D3(BJ)": -0.2, "rev-vdW-DF2": -0.29, "RPBE": 0.27}, "agreement": "The slab's 3 methods with dispersion agree on the sign, and span 0.24 eV, or 55% of r²SCAN+rVV10's value. RPBE, without dispersion, has the opposite sign to r²SCAN+rVV10.", "zero_point_term_to_add_eV": {"r²SCAN+rVV10": 0.02}}, {"quantity": "reaction energy", "definition": "The energy of the path's end less that of the reactants apart. It's negative where the step releases energy. The product is the minimum in which this path ends, and may not be the lowest.", "eV": {"r²SCAN+rVV10": -1.84, "HSE06-D3(BJ)": -1.66, "rev-vdW-DF2": -1.53, "RPBE": -0.74}, "agreement": "The slab's 3 methods with dispersion agree on the sign, and span 0.31 eV, or 17% of r²SCAN+rVV10's value. RPBE, without dispersion, has the same sign as r²SCAN+rVV10.", "zero_point_term_to_add_eV": {"r²SCAN+rVV10": 0.04}}, {"quantity": "reaction energy to the lowest product found", "definition": "The energy of the same bond's splitting, to the lowest product of a separate search over sites and conformers, which a learned potential proposed and DFT relaxed. No path to that product was calculated. This case's series take this value. In it N145 is bonded to O139, F147 and F148; F146 is bonded to Ge115.", "eV": {"r²SCAN+rVV10": -1.92, "HSE06-D3(BJ)": -1.72, "rev-vdW-DF2": -1.59, "RPBE": -0.74}, "agreement": "The slab's 3 methods with dispersion agree on the sign, and span 0.33 eV, or 17% of r²SCAN+rVV10's value. RPBE, without dispersion, has the same sign as r²SCAN+rVV10."}], "rate_constants": {"about": "log₁₀ of rates in s⁻¹ over one saddle at one site, by harmonic transition-state theory. Each takes its method's energies, and r²SCAN+rVV10's quantum vibrations of the atoms that the zero-point terms cover, with those under 50 cm⁻¹ raised to that. The spread is that of the methods with dispersion. It isn't the whole error, since tunnelling, other paths, anharmonic motion and the other atoms' entropy are left out. None is given where a barrier is too low for the theory, or from a molecule that the method binds by under 3kT. They haven't been checked against measurements, and aren't rates of growth or etching.", "tables": [{"of": "From the gas over the saddle. It's for a free site and an ideal gas at 1 Torr, and holds while adsorbed molecules mostly desorb again. None is given where they would mostly fill the site.", "rates": [{"celsius": 25, "log10_per_second": {"r²SCAN+rVV10": 2.9, "HSE06-D3(BJ)": -8.4, "rev-vdW-DF2": 1.0, "RPBE": -13.0}, "spread_in_decades": 11.3}, {"celsius": 250, "log10_per_second": {"r²SCAN+rVV10": 2.2, "HSE06-D3(BJ)": -4.3, "rev-vdW-DF2": 1.1, "RPBE": -6.8}, "spread_in_decades": 6.5}, {"celsius": 600, "log10_per_second": {"r²SCAN+rVV10": 2.0, "HSE06-D3(BJ)": -1.9, "rev-vdW-DF2": 1.4, "RPBE": -3.4}, "spread_in_decades": 3.9}]}, {"of": "From the path's start over the saddle. The molecule can desorb instead, so this doesn't rank gases by how readily they react.", "rates": [{"celsius": 25, "log10_per_second": {"r²SCAN+rVV10": 7.0, "HSE06-D3(BJ)": -0.3, "rev-vdW-DF2": 7.6, "RPBE": null}, "spread_in_decades": 7.9}, {"celsius": 250, "log10_per_second": {"r²SCAN+rVV10": 9.1, "HSE06-D3(BJ)": 4.9, "rev-vdW-DF2": 9.4, "RPBE": null}, "spread_in_decades": 4.5}, {"celsius": 600, "log10_per_second": {"r²SCAN+rVV10": 10.1, "HSE06-D3(BJ)": null, "rev-vdW-DF2": 10.3, "RPBE": null}}]}, {"of": "Backwards from the path's end over the saddle. ", "rates": [{"celsius": 25, "log10_per_second": {"r²SCAN+rVV10": -15.6, "HSE06-D3(BJ)": -23.9, "rev-vdW-DF2": -12.3, "RPBE": -12.8}, "spread_in_decades": 11.6}, {"celsius": 250, "log10_per_second": {"r²SCAN+rVV10": -3.3, "HSE06-D3(BJ)": -8.1, "rev-vdW-DF2": -1.4, "RPBE": -1.8}, "spread_in_decades": 6.7}, {"celsius": 600, "log10_per_second": {"r²SCAN+rVV10": 3.2, "HSE06-D3(BJ)": 0.4, "rev-vdW-DF2": 4.3, "RPBE": 4.1}, "spread_in_decades": 3.9}]}]}, "notes": ["In the potential, 2 of the 14 paths that were found reached the product with no saddle."], "states": {"about": "All of these are r²SCAN+rVV10's, unless a key names another method. An atom's number is its place in the cell, and a bonded neighbour is any atom within about 1.3 times the sum of the covalent radii, which at a saddle can be a mere contact. Energies count from the surface before the step, with any arriving gas far away. An imaginary wavenumber is from DFT's curvature along a direction that the optimiser's model gave, so its size is roughly a lower limit. A slab's gap and edges are those of the whole thin slab at its k-points, surface states and underside included, so they aren't the material's own. Where a molecule has no bound empty level, its LUMO is a state of its box. The dipole is the whole cell's, and is positive where its positive end is on top. Bader's charges are from VASP's smooth valence density, in basins that critic2 found, and in tests lay up to 0.23 e from those of our DFT code (about 6% of Si's, and 10% of H's). ", "in_order": [{"state": "the surface before the step", "is": "a minimum", "bonded_neighbours_Å": {"Ge115": "O103 1.80, O132 1.87, O127 1.87, O138 1.87, O133 1.87", "O139": "Ge121 1.79, Ge126 1.79"}, "bader_charges_e": {"Ge115": 2.5, "O139": -1.21}, "gap_eV": {"r²SCAN+rVV10": 2.26, "HSE06-D3(BJ)": 3.49}, "band_edges_from_the_vacuum_eV": {"r²SCAN+rVV10": {"highest_filled": -8.28, "lowest_empty": -6.02}, "HSE06-D3(BJ)": {"highest_filled": -9.17, "lowest_empty": -5.68}}, "dipole_e_Å": -0.01}, {"state": "the arriving gas", "is": "a molecule of NF₃", "lengths_Å": {"F146–N145": 1.38}, "bonded_neighbours_Å": {"N145": "F148 1.38, F147 1.38, F146 1.38", "F146": "N145 1.38"}, "bader_charges_e": {"N145": 0.9, "F146": -0.3}, "homo_lumo_gap_eV": {"r²SCAN+rVV10": 8.01, "HSE06-D3(BJ)": 9.67}}, {"state": "the path's start", "is": "a minimum", "energy_eV": -0.44, "lengths_Å": {"F146–N145": 1.45, "Ge115–F146": 2.5, "O139–N145": 3.01}, "bonded_neighbours_Å": {"Ge115": "O103 1.81, O127 1.87, O133 1.87, O132 1.87, O138 1.87", "O139": "Ge126 1.79, Ge121 1.79", "N145": "F147 1.35, F148 1.39, F146 1.45", "F146": "N145 1.45"}, "bader_charges_e": {"Ge115": 2.51, "O139": -1.22, "N145": 0.92, "F146": -0.34, "sum over the atoms from the gas": 0.01}, "gap_eV": {"r²SCAN+rVV10": 2.28, "HSE06-D3(BJ)": 3.51}, "dipole_e_Å": 0.22}, {"state": "the saddle", "is": "a saddle", "energy_eV": -0.15, "lengths_Å": {"F146–N145": 1.93, "Ge115–F146": 1.92, "O139–N145": 2.62}, "bonded_neighbours_Å": {"Ge115": "O138 1.88, O133 1.88, O127 1.88, O132 1.89, O103 1.92, F146 1.92", "O139": "Ge126 1.80, Ge121 1.80", "N145": "F147 1.30, F148 1.34", "F146": "Ge115 1.92"}, "bader_charges_e": {"Ge115": 2.58, "O139": -1.23, "N145": 0.94, "F146": -0.55, "sum over the atoms from the gas": -0.09}, "gap_eV": {"r²SCAN+rVV10": 0.55, "HSE06-D3(BJ)": 1.59}, "dipole_e_Å": 0.5}, {"state": "the path's end", "is": "a minimum", "energy_eV": -1.84, "lengths_Å": {"F146–N145": 3.9, "Ge115–F146": 1.73, "O139–N145": 3.05}, "bonded_neighbours_Å": {"Ge115": "F146 1.73, O127 1.89, O132 1.90, O138 1.90, O133 1.92, O103 2.03", "O139": "Ge121 1.78, Ge126 1.80", "N145": "O140 1.37, F147 1.39, F148 1.42", "F146": "Ge115 1.73"}, "bader_charges_e": {"Ge115": 2.59, "O139": -1.2, "N145": 0.8, "F146": -0.71, "sum over the atoms from the gas": -0.54}, "gap_eV": {"r²SCAN+rVV10": 2.31, "HSE06-D3(BJ)": 3.54}, "dipole_e_Å": -0.16, "other_bonds_since_the_reactants": "O140–N145 formed"}]}, "structures": {"about": "Positions in Å of the reacting groups and the atoms that hold them, with the vacuum along +z. The minima and saddles are r²SCAN+rVV10's. The slab is periodic in its plane, so two bonded atoms may be printed a cell apart.", "the path's start": "O103 8.79 2.52 14.68; Ge115 8.79 2.52 16.50; Ge121 11.78 0.84 16.86; Ge126 9.45 -0.84 16.86; O127 9.28 4.31 16.74; O132 6.95 2.61 16.77; O133 10.64 2.43 16.74; O138 8.31 0.74 16.75; O139 10.61 0.01 17.93; O140 12.93 1.69 17.94; N145 10.23 2.53 19.54; F146 8.89 2.55 19.00; F147 9.96 2.44 20.86; F148 10.58 3.87 19.41", "the saddle": "O103 8.79 2.53 14.73; Ge115 8.81 2.50 16.65; Ge121 11.77 0.83 16.79; Ge126 9.44 -0.85 16.85; O127 9.32 4.32 16.73; O132 6.93 2.59 16.78; O133 10.69 2.42 16.61; O138 8.30 0.70 16.69; O139 10.61 0.02 17.91; O140 12.90 1.67 17.95; N145 10.77 2.32 19.16; F146 8.94 2.47 18.56; F147 10.59 1.76 20.32; F148 10.97 3.61 19.45", "the path's end": "O103 8.80 2.52 14.75; Ge115 8.80 2.51 16.79; Ge121 11.68 0.80 16.71; Ge126 9.39 -0.85 16.88; O127 9.32 4.33 16.69; O132 6.90 2.61 16.69; O133 10.72 2.42 16.70; O138 8.28 0.69 16.68; O139 10.60 0.02 17.89; O140 12.95 1.64 17.98; N145 12.59 1.86 19.28; F146 8.82 2.50 18.52; F147 13.80 1.76 19.96; F148 12.37 3.27 19.35"}, "run_times": ["search for the step's paths with the learned potential PET-MAD and D3(BJ) (148 atoms): 2,402 s on 16 vCPUs (AMD EPYC).", "starts for a second search with the learned potential PET-MAD and D3(BJ) (148 atoms): 468 s on 8 vCPUs (AMD EPYC).", "searches for saddles and their ends with a learned potential, and not DFT (148 atoms): 79 s on one shared H100.", "single points on a second search's paths with the learned potential PET-MAD and D3(BJ) (148 atoms): 98 s on 4 vCPUs (AMD EPYC).", "r²SCAN+rVV10 relaxation in VASP, with the learned potential PET-MAD choosing the steps, 6 runs (144 to 148 atoms): 756 to 1,602 s each on 32 vCPUs (AMD EPYC, Intel Xeon).", "r²SCAN+rVV10 single point in VASP, after a rough start in RPBE, 9 runs (144 to 148 atoms): 540 to 12,126 s each on 32 vCPUs (AMD EPYC, Intel Xeon).", "r²SCAN+rVV10 relaxation of a molecule in VASP, with the learned potential PET-MAD choosing the steps (4 atoms): 192 s on 8 vCPUs (AMD EPYC).", "r²SCAN+rVV10 single point of a molecule in VASP, after a rough start in RPBE (4 atoms): 182 s on 8 vCPUs (AMD EPYC).", "r²SCAN+rVV10 search for saddles and their ends in VASP, with the learned potential PET-MAD choosing the steps (148 atoms): 17,942 s on 32 vCPUs (AMD EPYC).", "rev-vdW-DF2 single point in VASP, after a rough start in RPBE, 5 runs (144 to 148 atoms): 676 to 12,773 s each on 16 vCPUs (AMD EPYC).", "RPBE single point in VASP, after a rough start in RPBE, 5 runs (144 to 148 atoms): 430 to 8,732 s each on 16 vCPUs (AMD EPYC, Intel Xeon).", "HSE06-D3(BJ) single point in VASP, after a rough start in RPBE, 5 runs (144 to 148 atoms): 1,445 to 10,320 s each on 32 vCPUs (AMD EPYC, Intel Xeon).", "rev-vdW-DF2 single point of a molecule in VASP, after a rough start in RPBE (4 atoms): 37 s on 8 vCPUs (AMD EPYC).", "RPBE single point of a molecule in VASP, after a rough start in RPBE (4 atoms): 19 s on 8 vCPUs (AMD EPYC).", "HSE06-D3(BJ) single point of a molecule in VASP, after a rough start in RPBE (4 atoms): 32 s on 8 vCPUs (AMD EPYC).", "r²SCAN+rVV10 force constants by finite differences in VASP, 4 runs (144 to 148 atoms): 13,425 to 28,384 s each on 32 vCPUs (AMD EPYC, Intel Xeon).", "r²SCAN+rVV10 force constants by finite differences in VASP (4 atoms): 621 s on 8 vCPUs (AMD EPYC)."]}